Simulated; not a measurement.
{"formula": "Ir", "space_group": "P6_3/mmc", "property": "surface energy and work function", "of": {"face": "(0 0 0 1)", "terminations": ["Ir, with Ir at 2.22 Å beneath it as cut", "Ir, with Ir at 2.22 Å beneath it as cut"]}, "method": {"name": "r²SCAN on a slab", "program": "dft", "known_error": "In our r²SCAN tests, work functions were 0.2 eV too low on average and up to 0.7 (37 faces of 16 crystals), and five elements' mean surface energies within 21% of measurement; compounds' are untested."}, "notes": ["The surface stress is rough: in our test on one face of a metal, it went from 0.8 to 1.9 N/m with the mesh and the thickness.", "The cut breaks 46.8 Ir–Ir (2.72 Å) bonds per nm², for the two new faces together.", "The slab's two sides end in the same planes, but their atoms may lie differently, so its energy and stress are their means, and any pair of numbers has one for each.", "The slab is bare and stoichiometric. A learned potential (PET-OMat) chose its cut and starting positions, from which r²SCAN relaxed it, with its middle held. A reconstruction may have been missed, and no other thickness was tried.", "The values leave out spin–orbit coupling."], "caution": "Some of these results are doubtful; see the notes after them.", "values": {"mean_surface_energy_J_per_m2": 2.44, "work_function_eV": [5.5, 5.64], "mean_tensile_surface_stress_averaged_over_directions_N_per_m": 4.9, "outer_atoms_move_out_from_slab_middle_A": [{"Ir": -0.07}, {"Ir": -0.05}]}, "measured": ["Measured on Ir (Fm-3m): work function 5.67 eV (one particular crystal face).", "Measured on Ir (Fm-3m): work function 5.6 eV (typical value).", "Measured on Ir (fcc, Fm-3m): work function 5.27 eV."], "structure": {"cell": {"a": 2.721, "c": 8.878}, "sites": [["Ir", "2a", 0, 0, 0], ["Ir", "2c", "1/3", "2/3", 0.25]], "relaxed_in": "r²SCAN", "starting_structure": "a calculated one from the Open Quantum Materials Database", "slab": {"atoms": 8, "thickness_A": 17.8, "surface_cell": {"a": 2.72, "b": 2.72, "gamma": 120.0}}}, "ground_state": {"method": "r²SCAN", "program": "dft", "energy_above_hull_meV_per_atom": 40, "magnetic_order": "none"}, "notes_on_the_results": {"notes": ["The final run, on a finer mesh than the relaxation's, leaves forces of up to 0.09 eV/Å, so the moves are rough.", "The remaining notes are on the crystal's structure and ground state.", "Another structure of this formula, a measured one (COD 9008470) in space group Fm-3m, lies 40 meV per atom below the crystal."]}, "run_times": {"this_property": ["The learned potential PET-OMat, first guess at the structure, which DFT may not use (4 atoms): 7 s on 4 vCPUs (AMD EPYC).", "The learned potential PET-OMat, screening and relaxations of candidate slabs, 3 runs (at most 112 atoms): from 24 s (1 face) to 81 s (14 faces) on 16 vCPUs (Intel Xeon), summing to 2.3 min.", "r²SCAN relaxation in a fixed cell (8 atoms, 196 k-points, cell with vacuum, 5 steps): 39 s on 4 vCPUs (Intel Xeon).", "r²SCAN relaxation in a fixed cell, 3 runs (cell with vacuum): from 28 s (28 atoms, 70 k-points, 6 steps) to 3.1 min (56 atoms, 28 k-points, 5 steps) on 16 vCPUs, summing to 4.6 min.", "r²SCAN single point, 5 runs: from 21 s (4 atoms, 3,200 k-points) to 2.1 min (8 atoms, 1,740 k-points) on 4 vCPUs (Intel Xeon), summing to 5.2 min.", "r²SCAN single point, 3 runs (cell with vacuum): from 27 s (28 atoms, 140 k-points) to 3.6 min (56 atoms, 60 k-points) on 16 vCPUs, summing to 7.0 min.", "Together these used 4.1 vCPU-hours.", "These runs were for 4 cuts of its faces together."]}}